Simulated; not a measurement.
{"formula": "CaLa2SnO6", "space_group": "R3", "property": "band gap under pressure", "method": {"name": "r²SCAN, from cells of slightly less and more volume with the shape and atoms relaxed, at 0 K", "program": "dft", "known_error": "In our tests of r²SCAN on nine mostly stiff crystals without moments, the gap's dE/d ln V was on average 1.0 eV from the measured one and its dE/dP 7 meV per GPa, though a soft crystal's error per GPa can be many times that."}, "notes": ["The slopes leave out spin–orbit coupling, which can change them.", "The remaining notes are on the crystal's structure and ground state.", "The gap in r²SCAN is typically 20 to 30% too narrow, by our tests."], "values": {"gap_slope_with_pressure_meV_per_GPa": null, "gap_slope_with_log_volume_eV": null, "least_direct_gap_slope_with_log_volume_eV": null, "hydrostatic_bulk_modulus_GPa": null}, "structure": {"cell": {"a": 5.91, "c": 14.41}, "sites": [["Ca", "3a", 0, 0, 0], ["La", "3a", 0, 0, 0.2379], ["La", "3a", 0, 0, 0.7339], ["Sn", "3a", 0, 0, 0.5032], ["O", "9b", 0.0399, 0.7449, 0.5931], ["O", "9b", 0.068, 0.3409, 0.0975]], "relaxed_in": "r²SCAN", "starting_structure": "a calculated one from the Alexandria database"}, "ground_state": {"method": "r²SCAN", "program": "dft", "energy_above_hull_meV_per_atom": 34, "band_gap_eV": 4.6, "band_gap_with_spin_orbit_eV": 4.6, "magnetic_order": "none"}, "notes_on_the_results": {"notes": ["Under pressure the cell's shape doesn't follow smoothly, so the numbers that follow may be far off, and don't count as results. With 2% less and more volume (steps of 0.02 in ln V), and the shape and atoms relaxed, the pressure changes by +1.58 and −2.49 GPa, which is a bulk modulus of 102 GPa. Each 1% of volume changes a by −0.11% and c by 1.22%. The r²SCAN gap changes by +323 meV when squeezed and by −148 meV when stretched. Those make no single slope. The squeezed side alone gives a dE/d ln V of −16.13 eV and the stretched side −7.41, and neither counts as a result. The least direct gap changes by +268 meV when squeezed and by −99 meV when stretched. Those make no single slope. The squeezed side alone gives a dE/d ln V of −13.41 eV and the stretched side −4.95, and neither counts as a result.", "The remaining notes are on the crystal's structure and ground state.", "The crystal lies 34 meV per atom above another structure of this formula, one from our own calculations in space group P2_1/c."]}, "run_times": {"this_property": ["r²SCAN relaxation in a fixed cell, 7 runs (10 atoms, 7×7×7 k-mesh): from 10 s (1 step) to 31 s (6 steps) on 16 vCPUs (Intel Xeon), summing to 2.2 min.", "r²SCAN single point with band energies, 3 runs (10 atoms, 4×4×4 k-mesh, bands at 44 k-points): 15 to 16 s each on 4 vCPUs (Intel Xeon), summing to 46 s.", "Together these used 38 vCPU-minutes."]}}